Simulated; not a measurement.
{"film": "amorphous InGaZnO₄ of low density (5.24 g/cm³)", "defect": "an oxygen vacancy", "method": "Plane-wave PAW DFT in VASP 6.6.1, with the potentials In_d, Ga_d_GW, Zn, O and H, at 450 eV, in a periodic amorphous cell of about 72 metal atoms, made self-consistent at the one k-point (¼, ¼, ¼). Each run begins with a rough one in PBEsol, which in a charged cell gives a BRMIX warning, as it starts from neutral atoms. Every run is a single point at a structure that r²SCAN relaxed in our DFT code, in a cell that a learned potential had quenched. A defect's structure is a minimum from a search about one site. It needn't be the lowest there, nor its charge the stable one. The cell has one defect for about 100 O, and a uniform background cancels any charge. Its O are matched to the perfect film's by the least movement, which also names any vacant site, and a distance from the defect is from the nearest of that site and its H. r²SCAN and LAK are meta-GGAs, and HSE06 is a screened hybrid. A hyperfine coupling, as ESR or ENDOR sees it, is between the cell's one unpaired electron and a nucleus, with the atoms at rest, scalar relativity and no spin–orbit coupling. It has an isotropic (Fermi contact) part and a dipolar one, and its principal values include both. The core's polarisation is included for O, and left out for the metals. The nuclear g-factors are 5.586 for ¹H, −0.758 for ¹⁷O, 1.231 for ¹¹⁵In, 1.344 for ⁶⁹Ga and 0.350 for ⁶⁷Zn, from PySCF's table. An atom's spin is that within its own sphere, so the atoms' spins add up to less than one, and H's small sphere holds only about 37% of a neutral H atom's. The spread is the share of the atoms over which the spin lies, by the participation ratio of their spins' sizes. The pattern's standard deviation is that in field of all the ESR lines together, resolved splittings included, from the couplings of all the cell's In, Ga and H, taken as those isotopes, over all directions, at a g of 2 and in a much greater field. It isn't one line's width, and where one nucleus gives most of it, ESR may see separate lines. In, Ga and Zn count as bonded to O within 2.65, 2.35 and 2.5 Å, and to H within 2.45, 2.2 and 2.25, and H to O within 1.3.", "film's_making": "The film is modelled by 8 cubic, periodic and stoichiometric cells of 168 atoms, with no surface and no hydrogen of their own. A learned potential cooled each from a melt, at 10 K/ps from 1,900 to 700 K, in a swollen box that it then released, which left it less dense, with wider voids. r²SCAN relaxed the cells to zero pressure, though a cube keeps a shear stress of about 1 GPa, and aged them: it put a vacancy (neutral, and +2) or a proton at each O, or a hydride beside each metal atom, relaxed, undid that and relaxed again, and kept any form that was over 0.04 eV lower with no O–O or metal–metal bond. A wider search can still find lower ones. A sputtered or ALD film isn't made so, and its structure may differ.", "known_errors": "Such a form is almost never the stable one, and many sites have none. Of about 2,100, 99% lay over the mean of the two neighbouring charges in HSE06, and a neutral H atom by 1.7 to 3.2 eV. In eight small radicals in r²SCAN, each element's largest principal values were on average within 3% of those of PySCF with all electrons. In another, whose spin lies in a p orbital of O, r²SCAN's isotropic part there was 50% too large, and HSE06's 4%. At a Zn with spin in its d shell, the core's term that is left out can exceed the isotropic coupling. In six defects' cells in r²SCAN, four k-points moved the largest isotropic coupling by at most 3%, though in three the gap closed, so a larger cell, which wasn't tried, might not hold the electron so. LAK's and HSE06's values are at r²SCAN's structure, and would differ at their own. No second code has repeated a film.", "lab_check": "Against the largest principal values at ten nuclei, of interstitial Zn in ZnSe, H in CaF₂, muonium in MgO and the radicals ZnH, GaO and InO, HSE06's median miss was 5%, with eight within 30%, which passes our bars of 15% and three quarters. r²SCAN's was 5%, and LAK's 6%. But the only Ga and In among them, in GaO and InO, were 46 and 68% too small in HSE06, 30 and 44% in r²SCAN, and 10 and 12% in LAK. We found no measured coupling of a vacancy, or in a film.", "series": "Hyperfine couplings: oxygen vacancies in amorphous InGaZnO₄ of low density (5.24 g/cm³)", "cell": {"name": "cell 5, site 92", "atoms_with_no_defect": "In24 Ga24 Zn24 O96", "side_Å": 13.19, "film's_density_g/cm³": 5.24}, "charge": "+1", "metals_about_the_vacant_site_in_the_perfect_film": "InGaZn2", "atoms_within_4_Å_of_the_defect_or_described_below,_by_their_numbers_in_this_cell,_xyz_in_Å": "the vacant site: 0.00 0.00 0.00; In 3: 1.22 1.19 0.92; Zn 64: -0.54 1.29 -1.85; Zn 55: -1.22 -1.91 0.75; O 155: 0.17 -0.50 -2.52; O 148: 0.32 -2.65 -0.19; Ga 34: 1.22 -1.88 -1.55; O 161: 0.49 2.67 -0.74; O 160: -2.50 -0.58 1.37; O 119: -2.28 1.65 -0.97; O 112: 2.70 -0.80 -1.45; O 86: 1.62 -0.14 2.78; O 159: -1.60 2.36 1.58; Zn 60: -3.16 1.38 0.94; O 115: 3.25 1.50 0.42; Zn 66: 0.12 -1.04 3.55; O 101: 1.04 2.53 2.59; O 117: -0.61 -2.74 2.56; In 15: -1.36 3.61 -0.01; O 133: -0.97 0.71 3.81; In 8: 4.19 3.34 0.66; Ga 44: 1.38 4.27 -1.31; In 2: 4.34 -0.26 -0.03", "electrons": "one more than O²⁻, OH⁻, H⁻ and H₂ need", "spin's_spread": {"r²SCAN": 0.032, "LAK": 0.031, "HSE06": 0.025}, "atom_with_the_most_spin_in_its_sphere": {"r²SCAN": "In 3", "LAK": "In 3", "HSE06": "In 3"}, "nuclei,_which_are_any_H_and_the_atoms_with_the_most_spin_or_contact_density": [{"nucleus": "¹¹⁵In of atom 3", "neighbours": "O at 2.11, 2.15, 2.33 and 2.34 Å; nearest metal Ga at 2.95 Å", "from_the_defect_Å": 1.94, "in_the_perfect_film": "O at 2.08, 2.10, 2.10, 2.26 and 2.30 Å; nearest metal Ga at 2.92 Å", "moved_from_there_Å": 0.22, "spin_in_s,_p_and_d": {"r²SCAN": "0.176 0.080 -0.002", "LAK": "0.189 0.085 -0.006", "HSE06": "0.207 0.079 0.001"}, "isotropic_coupling_MHz": {"r²SCAN": 5544, "LAK": 5711, "HSE06": 5935}, "principal_values_MHz": {"r²SCAN": [5461, 5468, 5702], "LAK": [5621, 5631, 5882], "HSE06": [5847, 5854, 6104]}}, {"nucleus": "¹⁷O of atom 86", "neighbours_(and_how_many_O_each_metal_has)": "Ga at 1.84 Å (4 O), Zn at 1.92 Å (4 O), In at 2.33 Å (4 O)", "from_the_defect_Å": 3.23, "in_the_perfect_film": "Ga at 1.83 Å (4 O), Zn at 1.93 Å (4 O), In at 2.30 Å (5 O)", "moved_from_there_Å": 0.09, "spin_in_s,_p_and_d": {"r²SCAN": "0.007 0.063 0.000", "LAK": "0.007 0.067 0.000", "HSE06": "0.007 0.063 0.000"}, "isotropic_coupling_MHz": {"r²SCAN": -61.0, "LAK": -65.6, "HSE06": -61.4}, "principal_values_MHz": {"r²SCAN": [-48.7, -49.0, -85.3], "LAK": [-53.7, -54.0, -89.1], "HSE06": [-48.7, -48.9, -86.7]}}, {"nucleus": "¹⁷O of atom 161", "neighbours_(and_how_many_O_each_metal_has)": "Ga at 1.91 Å (4 O), Zn at 2.04 Å (4 O), In at 2.19 Å (6 O), In at 2.34 Å (4 O)", "from_the_defect_Å": 2.81, "in_the_perfect_film": "Ga at 1.90 Å (4 O), Zn at 2.10 Å (5 O), In at 2.19 Å (6 O), In at 2.26 Å (5 O)", "moved_from_there_Å": 0.13, "spin_in_s,_p_and_d": {"r²SCAN": "0.011 0.044 0.000", "LAK": "0.011 0.048 0.000", "HSE06": "0.012 0.044 0.000"}, "isotropic_coupling_MHz": {"r²SCAN": -102, "LAK": -102, "HSE06": -109}, "principal_values_MHz": {"r²SCAN": [-93, -93, -119], "LAK": [-94, -94, -119], "HSE06": [-100, -100, -127]}}, {"nucleus": "⁶⁹Ga of atom 44", "neighbours": "O at 1.80, 1.82, 1.91 and 1.92 Å; nearest metal In at 3.10 Å", "from_the_defect_Å": 4.67, "in_the_perfect_film": "O at 1.80, 1.82, 1.90 and 1.91 Å; nearest metal In at 3.11 Å", "moved_from_there_Å": 0.04, "spin_in_s,_p_and_d": {"r²SCAN": "0.005 0.003 0.001", "LAK": "0.004 0.003 0.001", "HSE06": "0.005 0.004 0.001"}, "isotropic_coupling_MHz": {"r²SCAN": 93.3, "LAK": 84.0, "HSE06": 85.6}, "principal_values_MHz": {"r²SCAN": [90.1, 90.6, 99.3], "LAK": [80.6, 81.1, 90.5], "HSE06": [82.3, 82.7, 91.9]}}, {"nucleus": "¹¹⁵In of atom 8", "neighbours": "O at 2.06, 2.06, 2.09 and 2.11 Å; nearest metal Zn at 3.24 Å", "from_the_defect_Å": 5.4, "in_the_perfect_film": "O at 2.05, 2.05, 2.09 and 2.10 Å; nearest metal Zn at 3.24 Å", "moved_from_there_Å": 0.07, "spin_in_s,_p_and_d": {"r²SCAN": "0.005 0.002 0.001", "LAK": "0.005 0.002 0.001", "HSE06": "0.005 0.002 0.001"}, "isotropic_coupling_MHz": {"r²SCAN": 158, "LAK": 131, "HSE06": 138}, "principal_values_MHz": {"r²SCAN": [154, 155, 164], "LAK": [128, 128, 137], "HSE06": [135, 135, 144]}}, {"nucleus": "¹¹⁵In of atom 2", "neighbours": "O at 2.11, 2.12, 2.12, 2.22 and 2.24 Å; nearest metal Ga at 3.35 Å", "from_the_defect_Å": 4.34, "in_the_perfect_film": "O at 2.10, 2.14, 2.14, 2.18 and 2.19 Å; nearest metal Ga at 3.36 Å", "moved_from_there_Å": 0.06, "spin_in_s,_p_and_d": {"r²SCAN": "0.003 0.000 0.000", "LAK": "0.002 0.000 0.000", "HSE06": "0.002 0.000 0.000"}, "isotropic_coupling_MHz": {"r²SCAN": 78.5, "LAK": 56.1, "HSE06": 66.4}, "principal_values_MHz": {"r²SCAN": [78.0, 78.2, 79.3], "LAK": [55.6, 55.9, 56.7], "HSE06": [65.8, 66.0, 67.4]}}], "ESR_pattern's_standard_deviation_mT": {"whole": {"r²SCAN": 569.4, "LAK": 586.4, "HSE06": 609.4}, "without_the_nucleus_that_adds_most": {"r²SCAN": 21.1, "LAK": 17.0, "HSE06": 17.8}}, "run_times": ["r²SCAN single point with spin, and hyperfine couplings, in VASP (167 atoms): 2,527 s on 16 vCPUs (AMD EPYC).", "LAK single point with spin, and hyperfine couplings, in VASP (167 atoms): 3,360 s on 16 vCPUs (Intel Xeon).", "HSE06 single point with spin, and hyperfine couplings, in VASP (167 atoms): 3,946 s on 32 vCPUs (Intel Xeon)."]}